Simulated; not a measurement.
{"formula": "PbBi2S4", "space_group": "Pnma", "property": "formation and cohesive energy", "units": {"formation energy": "eV per atom", "cohesive energy": "eV per atom"}, "notes": ["The measured volume is a single paper's, mostly at room temperature, and other papers' can differ from it by 1 or 2%.", "These energies are for 0 K, without zero-point motion, and without spin–orbit coupling unless their method names it.", "The starting structure is a measured one from the Crystallography Open Database, with 28 atoms in the primitive cell.", "A method without structure_from relaxed the crystal itself. Its time sums all of its runs on this crystal, with any search of magnetic orders. A method with structure_from starts from that ground state, whose runs its time leaves out, and so does one with relaxed_again_from, which then relaxes the crystal by its own method. Runs on elements and free atoms, which many crystals share, are mostly left out too. Machines differ, so like runs' times can differ severalfold. K-points are counted before symmetry."], "caution": "Some of these results are doubtful; see the notes after them.", "calculated": {"the local density approximation": [{"method": "LDA", "program": "our DFT code", "notes": ["Its PAW files were made for PBE, and in tests two programs' LDA formation energies typically differed by 0.01 eV per atom, and by 0.02 in oxides."], "values": {"formation energy": -0.455}, "volume_above_measured_percent": -5.3, "vCPU_hours": 0.64, "longest_run": "Our DFT code, LDA relaxation (28 atoms, 12 k-points, 8 steps): 88 s on 4 vCPUs (Intel Xeon)"}], "GGAs": [{"method": "BLYP", "program": "our DFT code", "caution": "Some of these results are doubtful; see the notes after them.", "values": {"formation energy": -0.413}, "volume_above_measured_percent": 18.1, "vCPU_hours": 0.76, "longest_run": "Our DFT code, BLYP relaxation (28 atoms, 12 k-points, 11 steps): 2.2 min on 4 vCPUs (Intel Xeon)"}, {"method": "PBE", "program": "our DFT code", "caution": "Some of these results are doubtful; see the notes after them.", "values": {"formation energy": -0.42}, "volume_above_measured_percent": 7.3, "vCPU_hours": 0.83, "longest_run": "Our DFT code, PBE relaxation (28 atoms, 12 k-points, 12 steps): 1.8 min on 4 vCPUs (Intel Xeon)"}, {"method": "PBEsol", "program": "our DFT code", "values": {"formation energy": -0.444}, "volume_above_measured_percent": -2.7, "vCPU_hours": 0.79, "longest_run": "Our DFT code, PBEsol relaxation (28 atoms, 12 k-points, 9 steps): 96 s on 4 vCPUs (Intel Xeon)"}, {"method": "revPBE", "program": "our DFT code", "caution": "Some of these results are doubtful; see the notes after them.", "values": {"formation energy": -0.37}, "volume_above_measured_percent": 12.6, "vCPU_hours": 0.71, "longest_run": "Our DFT code, revPBE relaxation (28 atoms, 12 k-points, 9 steps): 1.8 min on 4 vCPUs (Intel Xeon)"}, {"method": "RPBE", "program": "our DFT code", "caution": "Some of these results are doubtful; see the notes after them.", "values": {"formation energy": -0.37}, "volume_above_measured_percent": 15.2, "vCPU_hours": 1.2, "longest_run": "Our DFT code, RPBE relaxation (28 atoms, 12 k-points, 13 steps): 2.1 min on 4 vCPUs (Intel Xeon)"}], "GGAs with dispersion forces": [{"method": "BEEF-vdW", "program": "VASP 6.6.1", "caution": "Some of these results are doubtful; see the notes after them.", "values": {"formation energy": -0.444}, "volume_above_measured_percent": 9.2}, {"method": "optB86b-vdW", "program": "VASP 6.6.1", "values": {"formation energy": -0.481}, "volume_above_measured_percent": -0.3}, {"method": "optB88-vdW", "program": "VASP 6.6.1", "values": {"formation energy": -0.497}, "volume_above_measured_percent": 2.0}, {"method": "PBE+D3", "program": "our DFT code", "values": {"formation energy": -0.49}, "volume_above_measured_percent": -1.9, "vCPU_hours": 0.79, "longest_run": "Our DFT code, PBE+D3 relaxation (28 atoms, 12 k-points, 9 steps): 1.7 min on 4 vCPUs (Intel Xeon)"}, {"method": "rev-vdW-DF2", "program": "VASP 6.6.1", "values": {"formation energy": -0.478}, "volume_above_measured_percent": 0.2}, {"method": "revPBE+D3", "program": "our DFT code", "values": {"formation energy": -0.531}, "volume_above_measured_percent": -3.6, "vCPU_hours": 0.62, "longest_run": "Our DFT code, revPBE+D3 relaxation (28 atoms, 12 k-points, 8 steps): 89 s on 4 vCPUs (Intel Xeon)"}, {"method": "rVV10", "program": "VASP 6.6.1", "values": {"formation energy": -0.483}, "volume_above_measured_percent": 4.1}, {"method": "vdW-DF-cx", "program": "VASP 6.6.1", "values": {"formation energy": -0.476}, "volume_above_measured_percent": -2.1}, {"method": "vdW-DF2", "program": "VASP 6.6.1", "caution": "Some of these results are doubtful; see the notes after them.", "values": {"formation energy": -0.505}, "volume_above_measured_percent": 15.9}, {"method": "vdW-DF3-opt2", "program": "VASP 6.6.1", "values": {"formation energy": -0.481}, "volume_above_measured_percent": -0.4}], "meta-GGAs": [{"method": "LAK", "program": "VASP 6.6.1", "caution": "Some of these results are doubtful; see the notes after them.", "values": {"formation energy": -0.491}, "volume_above_measured_percent": 12.5}, {"method": "MS2", "program": "VASP 6.6.1", "values": {"formation energy": -0.422}, "volume_above_measured_percent": -0.4}, {"method": "OFR2", "program": "VASP 6.6.1", "notes": ["In our tests this functional took one or more elements, which it isn't run on, to energies that seem too low by over 0.1 eV per atom. A compound could do the same."], "values": {"formation energy": -0.475}, "volume_above_measured_percent": -1.7}, {"method": "revTPSS", "program": "VASP 6.6.1", "notes": ["In our tests this functional took one or more elements, which it isn't run on, to energies that seem too low by over 0.1 eV per atom. A compound could do the same."], "values": {"formation energy": -0.451}, "volume_above_measured_percent": -0.5}, {"method": "r²SCAN", "program": "our DFT code", "values": {"formation energy": -0.496, "cohesive energy": 3.24}, "volume_above_measured_percent": 4.2, "vCPU_hours": 0.77, "longest_run": "Our DFT code, r²SCAN single point (28 atoms, 12 k-points, spin-polarised): 98 s on 4 vCPUs (Intel Xeon)"}, {"method": "r²SCAN", "program": "VASP 6.6.1", "values": {"formation energy": -0.497, "cohesive energy": 3.22}, "volume_above_measured_percent": 4.4}, {"method": "r²SCAN+D3", "program": "our DFT code", "values": {"formation energy": -0.521}, "volume_above_measured_percent": 0.0, "vCPU_hours": 0.62, "longest_run": "Our DFT code, r²SCAN+D3 single point (28 atoms, 12 k-points, spin-polarised): 86 s on 4 vCPUs (Intel Xeon)"}, {"method": "r²SCAN+D4", "program": "our DFT code", "values": {"formation energy": -0.519}, "volume_above_measured_percent": 1.2, "vCPU_hours": 0.78, "longest_run": "Our DFT code, r²SCAN+D4 single point (28 atoms, 12 k-points, spin-polarised): 98 s on 4 vCPUs (Intel Xeon)"}, {"method": "r²SCAN+rVV10", "program": "our DFT code", "values": {"formation energy": -0.519, "cohesive energy": 3.45}, "volume_above_measured_percent": -0.1, "vCPU_hours": 0.51, "longest_run": "Our DFT code, r²SCAN+rVV10 single point with band energies (28 atoms, 12 k-points, bands at 21 k-points): 84 s on 4 vCPUs (Intel Xeon Platinum 8488C)"}, {"method": "SCAN", "program": "VASP 6.6.1", "caution": "Some of these results are doubtful; see the notes after them.", "values": {"formation energy": -0.388}, "volume_above_measured_percent": 3.9}, {"method": "r²SCAN+rVV10, corrected for spin–orbit coupling", "program": "our DFT code", "structure_from": "r²SCAN+rVV10", "spin_orbit_shift_from": {"formation energy": "r²SCAN+rVV10+SOC in our DFT code"}, "values": {"formation energy": -0.39}, "vCPU_hours": 0.14, "longest_run": "Our DFT code, r²SCAN+rVV10+SOC single point with band energies (28 atoms, 12 k-points, bands at 12 k-points): 31 s on 16 vCPUs (AMD EPYC)"}, {"method": "r²SCAN, corrected for spin–orbit coupling", "program": "our DFT code", "structure_from": "r²SCAN", "spin_orbit_shift_from": {"formation energy": "r²SCAN+SOC in our DFT code"}, "values": {"formation energy": -0.364}, "vCPU_hours": 0.18, "longest_run": "Our DFT code, r²SCAN+SOC single point with band energies (28 atoms, 8 k-points, bands at 13 k-points): 41 s on 16 vCPUs (Intel Xeon)"}], "hybrid functionals": [{"method": "B3LYP", "program": "our DFT code", "caution": "Some of these results are doubtful; see the notes after them.", "values": {"formation energy": -0.423}, "volume_above_measured_percent": 14.7, "vCPU_hours": 2.1, "longest_run": "Our DFT code, r²SCAN single point (28 atoms, 12 k-points, spin-polarised): 98 s on 4 vCPUs (Intel Xeon)"}, {"method": "HSE06", "program": "our DFT code", "caution": "Some of these results are doubtful; see the notes after them.", "values": {"formation energy": -0.414}, "volume_above_measured_percent": 4.7, "vCPU_hours": 3.4, "longest_run": "Our DFT code, HSE06 relaxation (28 atoms, 10 k-points, 9 steps): 2.8 min on 32 vCPUs (Intel Xeon)"}, {"method": "HSE06+D3", "program": "our DFT code", "values": {"formation energy": -0.486}, "volume_above_measured_percent": -5.1, "vCPU_hours": 2.1, "longest_run": "Our DFT code, HSE06+D3 relaxation (28 atoms, 10 k-points, 9 steps): 83 s on 32 vCPUs (AMD EPYC)"}, {"method": "HSEsol", "program": "our DFT code", "values": {"formation energy": -0.432}, "volume_above_measured_percent": -2.5, "vCPU_hours": 11, "longest_run": "Our DFT code, HSEsol relaxation (28 atoms, 10 k-points, 14 steps): 14 min on 32 vCPUs (AMD EPYC)"}, {"method": "PBE0", "program": "our DFT code", "caution": "Some of these results are doubtful; see the notes after them.", "values": {"formation energy": -0.423}, "volume_above_measured_percent": 4.6, "vCPU_hours": 2.6, "longest_run": "Our DFT code, PBE0 relaxation (28 atoms, 10 k-points, 9 steps): 2.5 min on 32 vCPUs (Intel Xeon)"}, {"method": "r²SCAN0", "program": "our DFT code", "caution": "Some of these results are doubtful; see the notes after them.", "values": {"formation energy": -0.46}, "volume_above_measured_percent": 3.3, "vCPU_hours": 2.1, "longest_run": "Our DFT code, r²SCAN single point (28 atoms, 12 k-points, spin-polarised): 98 s on 4 vCPUs (Intel Xeon)"}, {"method": "r²SCANh", "program": "our DFT code", "caution": "Some of these results are doubtful; see the notes after them.", "values": {"formation energy": -0.482}, "volume_above_measured_percent": 3.9, "vCPU_hours": 1.6, "longest_run": "Our DFT code, r²SCAN single point (28 atoms, 12 k-points, spin-polarised): 98 s on 4 vCPUs (Intel Xeon)"}, {"method": "HSE06, corrected for spin–orbit coupling", "program": "our DFT code", "structure_from": "HSE06", "spin_orbit_shift_from": {"formation energy": "r²SCAN+SOC in our DFT code"}, "caution": "Some of these results are doubtful; see the notes after them.", "values": {"formation energy": -0.281}, "vCPU_hours": 3.3, "longest_run": "Our DFT code, HSE06+SOC single point with band energies (28 atoms, 24 k-points, bands at 2 k-points): 24 min on 8 vCPUs (Intel Xeon)"}]}, "without_a_value": [{"methods": ["AM05 in VASP"], "why": "It ran, and gave no value of this that we count. Its report says: Elemental S couldn't be calculated in AM05, so there is no formation energy."}], "notes_on_the_results": {"notes_on_several_methods": [{"methods": ["BLYP", "PBE", "revPBE", "RPBE", "BEEF-vdW", "vdW-DF2", "LAK", "r²SCAN in VASP 6.6.1", "SCAN", "B3LYP", "HSE06", "PBE0", "r²SCAN0", "r²SCANh", "HSE06, corrected for spin–orbit coupling"], "note": "Its relaxation moved far from the starting structure, so its bonding may differ from the real crystal's."}]}}